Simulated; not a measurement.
{"formula": "SrGa4Se7", "space_group": "Pmn2_1", "property": "effective masses", "method": {"name": "r²SCAN+rVV10 without spin–orbit coupling or phonons, as the bare bands' conductivity masses, averaged over each edge's carriers at 300 K", "program": "The DFT code and BoltzTraP2 26.3.1", "known_error": "In our tests against HSE06 with spin–orbit coupling, r²SCAN's mean masses were 8% off for the electrons of 12 semiconductors and 13% off for the holes of nine, which were mostly too light."}, "notes": ["A carrier's mass is the harmonic mean over directions.", "The distance to the next band is the least at one k-point, among the states within 0.1 eV of the edge.", "Coordinates of k are in the reciprocal axes of the conventional cell.", "The remaining notes are on the crystal's structure and ground state.", "The gap in r²SCAN+rVV10 is typically 20 to 30% too narrow, by our tests."], "caution": "Some of these results are doubtful; see the notes after them.", "values": {"electron_mass_mₑ": 0.43, "electron_masses_by_direction_mₑ": {"along a": 0.19, "along c": 0.93, "along b": 2.0}, "electron_density_of_states_mass_mₑ": 0.64, "effective_density_of_conduction_states_at_300_K_per_cm3": 1.3e+19, "conduction_bottom_at": "Γ", "distance_to_the_next_conduction_band_eV": 0.02, "hole_mass_mₑ": 1.2, "hole_masses_by_direction_mₑ": {"along b": 0.51, "along c": 3.0, "along a": 4.6}, "hole_density_of_states_mass_mₑ": 2.4, "effective_density_of_valence_states_at_300_K_per_cm3": 9.2e+19, "valence_top_at": "near k = (0.33, 0, 0)", "distance_to_the_next_valence_band_eV": 0.0}, "structure": {"cell": {"a": 15.416, "b": 6.497, "c": 6.24}, "sites": [["Sr", "2a", 0, 0.1157, 0], ["Ga", "4b", 0.1211, 0.6608, 0.3009], ["Ga", "4b", 0.2507, 0.8232, 0.8141], ["Se", "2a", 0, 0.8528, 0.4351], ["Se", "4b", 0.1129, 0.6973, 0.9189], ["Se", "4b", 0.1122, 0.3107, 0.4128], ["Se", "4b", 0.2421, 0.1853, 0.9201]], "relaxed_in": "r²SCAN+rVV10", "starting_structure": "a calculated one from the Alexandria database"}, "ground_state": {"method": "r²SCAN+rVV10", "program": "dft", "energy_above_hull_meV_per_atom": 43, "magnetic_order": "none"}, "notes_on_the_results": {"notes": ["With spin–orbit coupling the valence top is at Γ, so the holes' masses may differ from these."]}, "run_times": {"this_property": ["r²SCAN+rVV10 single point with band energies, 6 runs (24 atoms, 18 k-points): from 24 s (bands at 24 k-points) to 3.9 min (bands at 320 k-points) on 16 vCPUs (AMD EPYC), summing to 15 min.", "BoltzTraP2, band interpolation and Boltzmann transport (24 atoms, 10 bands, 625 irreducible k-points): 11 s on 4 vCPUs (AMD EPYC).", "Together these used 4.1 vCPU-hours."]}}